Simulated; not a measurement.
{"formula": "ZrAu2", "space_group": "P6/mmm", "property": "relaxed structure and formation energy", "method": {"name": "r²SCAN", "program": "our DFT code", "known_error": "On alloys and other crystals with few anions or none in our tests, it missed measured formation enthalpies by 0.05 eV per atom and volumes by 1.5% on average. Its competing phases and elements may have used any of our builds. Put on one zero, their energies agreed within 0.13 meV per atom in nine of ten, but about one magnetic run in fifty ended in another state."}, "notes": ["A learned potential took the relaxation's first steps, and DFT finished it. No distortion of lower symmetry was looked for, except any that an order of spins or orbitals brings, so the crystal may be unstable against one.", "The values with spin–orbit coupling rest on a further run, with no atom moved. All the others leave it out. In our tests on six compounds, our DFT code and VASP differed by 0.01 eV per atom on average in the coupling's effect on the formation energy.", "The hull is built from a list of measured and predicted phases of these elements, in the same method. Most of those were relaxed by a learned potential and then loosely by DFT, which in a few left the potential's cell as it was.", "In our tests the cohesive energies of 22 transition metals missed by 0.4 eV per atom on average, and a compound carries its elements' errors in proportion.", "The states at the Fermi level are averaged over about 0.1 eV.", "The formation energy is relative to ω-Zr (lower in r²SCAN than its usual form) and fcc Au."], "values": {"formation_energy_eV_per_atom": -0.569, "energy_above_hull_meV_per_atom": 68, "cohesive_energy_eV_per_atom": 4.75, "band_gap_eV": 0.0, "states_at_fermi_level_per_eV_per_atom": 0.55, "unenhanced_sommerfeld_coefficient_mJ_per_K2_per_mol_of_atoms": 1.31, "density_g_per_cm3": 14.5, "volume_Å3_per_atom": 18.52, "magnetic_order": "none", "formation_energy_with_spin_orbit_eV_per_atom": -0.606, "band_gap_with_spin_orbit_eV": 0.0, "states_at_fermi_level_with_spin_orbit_per_eV_per_atom": 0.54, "dimensions_of_bonding": 3, "is_polar": false, "nearest_neighbours_Å": {"Au–Au": 2.72, "Zr–Zr": 2.89}, "neighbours": {"Zr": "2 Zr at 2.89 Å and 12 Au at 3.08 Å", "Au": "5 Au (3 at 2.72 and 2 at 2.89 Å) and 6 Zr at 3.08 Å"}, "lowest_mixture_of_other_formulas": [{"formula": "Zr7Au10", "space_group": "Cmce", "share_of_atoms": 0.515, "formation_energy_eV_per_atom": -0.652, "structure_is_by_analogy": true}, {"formula": "ZrAu3", "space_group": "Pmmn", "share_of_atoms": 0.485, "formation_energy_eV_per_atom": -0.548, "structure_is_from": "the Materials Project"}], "energy_above_that_mixture_meV_per_atom": 33}, "structure": {"cell": {"a": 4.709, "c": 2.893}, "sites": [["Zr", "1a", 0, 0, 0], ["Au", "2d", "1/3", "2/3", 0.5]], "relaxed_in": "r²SCAN", "before_relaxation": {"source": "a calculated one from the Alexandria database", "space_group": "P6/mmm", "cell": {"a": 4.758, "c": 2.9}, "sites": [["Zr", "1a", 0, 0, 0], ["Au", "2d", "1/3", "2/3", 0.5]]}}, "notes_on_the_results": {"notes": ["The crystal lies 68 meV per atom above another structure of this formula, one from the Materials Project in space group I4/mmm. That structure has a formation energy of −0.637 eV per atom and 18.7 Å³ per atom, and is listed with 3 atoms in its primitive cell. On its own mesh of k-points, that structure's gap is zero in r²SCAN. The Materials Project or the COD lists a sample in that space group.", "No lower state came from starting with parallel or opposed spins."]}, "run_times": {"relaxation_and_ground_state": ["The learned potential PET-MAD, first guess at the structure, which DFT may not use (3 atoms): 14 s on 4 vCPUs (AMD EPYC).", "Our DFT code, r²SCAN single point, 8 runs: from 5 s (3 atoms, 768 k-points, light settings) to 29 s (6 atoms, 384 k-points, spin-polarised, light settings) on 4 vCPUs (Intel Xeon), summing to 1.8 min.", "Our DFT code, r²SCAN relaxation (3 atoms, 832 k-points, 5 steps): 8 s on 4 vCPUs (Intel Xeon).", "Our DFT code, r²SCAN relaxation (3 atoms, 4,508 k-points, 6 steps): 5 s on 16 vCPUs (AMD EPYC).", "Our DFT code, r²SCAN single point with band energies (3 atoms, 1,134 k-points, bands at 306 k-points): 10 s on 4 vCPUs (Intel Xeon).", "Our DFT code, r²SCAN single point with density of states (3 atoms, 2,880 k-points): 13 s on 4 vCPUs (Intel Xeon).", "Our DFT code, r²SCAN+SOC single point with density of states (3 atoms, 2,880 k-points): 8 s on 16 vCPUs (AMD EPYC).", "Together these used 13 vCPU-minutes."]}}